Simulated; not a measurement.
{"material": "amorphous Si₇₂Y₂₈ oxynitride with 23% N", "nominal_atomic_percent": {"N": 14.38, "O": 48.14, "Si": 26.98, "Y": 10.49}, "how_its_cells_were_made": "The learned potential PET-MAD-S 1.6 cooled 6 melts of about 102 atoms (starting temperature 3800 to 4300 K) at 83 to 95 K/ps, with its pressure corrected to DFT's, to 45% of their starting temperature, and then to 300 K in a few ps. VASP, in r²SCAN+rVV10 without spin, then relaxed each glass's atoms and volume at 0 K. Springs kept the hot anions from pairing. So fast a quench leaves more disorder than a real glass has, and the composition may really crystallise or unmix.", "cell": "Number 2 of 6. One cell's values scatter about the glass's.", "atoms_in_the_cell": {"N": 15, "O": 48, "Si": 27, "Y": 11}, "structure": {"method": "A learned potential's quench, last relaxed in r²SCAN+rVV10 by our DFT code.", "cubic_cell_side_angstrom": 10.887, "positions_angstrom": {"N": [[7.3, 6.49, 5.24], [6.4, 6.45, 8.08], [5.0, 5.25, 5.61], [9.0, 0.41, 3.51], [2.51, 5.14, 1.32], [2.65, 4.25, 4.21], [9.26, 5.38, 1.87], [10.44, 2.81, 1.59], [6.61, 0.85, 1.73], [3.89, 0.15, 2.0], [5.2, 0.19, 5.75], [8.43, 3.27, 3.73], [10.62, 1.78, 4.77], [9.26, 0.26, 0.85], [2.64, 0.97, 4.33]], "O": [[3.03, 2.75, 2.0], [8.21, 6.16, 10.27], [7.12, 6.96, 1.72], [7.89, 9.33, 2.46], [6.92, 4.36, 0.97], [0.95, 5.93, 8.48], [7.4, 10.56, 7.72], [8.2, 8.8, 0.03], [9.46, 10.39, 9.19], [2.6, 7.54, 7.24], [7.16, 9.74, 5.4], [2.67, 9.33, 5.42], [5.47, 6.57, 10.6], [3.57, 2.31, 6.46], [2.52, 4.96, 6.73], [0.69, 6.98, 2.25], [4.97, 8.33, 6.24], [10.67, 4.17, 6.74], [0.9, 8.92, 8.67], [10.88, 9.13, 0.21], [0.28, 9.85, 4.36], [3.3, 10.71, 8.26], [6.15, 1.82, 7.42], [8.41, 8.15, 8.42], [9.2, 5.77, 7.95], [2.64, 9.55, 10.55], [10.74, 3.86, 9.4], [1.67, 7.21, 10.73], [3.2, 6.83, 4.82], [5.05, 8.89, 3.8], [4.82, 4.67, 2.51], [8.35, 2.69, 8.58], [5.74, 9.21, 1.0], [5.78, 3.56, 9.11], [4.85, 0.13, 10.33], [3.14, 7.74, 2.08], [0.61, 1.34, 10.62], [4.79, 2.1, 3.89], [7.88, 1.48, 5.71], [3.17, 3.24, 9.92], [4.69, 8.58, 9.07], [9.73, 9.66, 6.67], [0.87, 1.34, 7.39], [10.7, 4.69, 3.67], [0.68, 0.44, 2.31], [3.75, 6.0, 8.88], [9.82, 6.99, 4.19], [7.2, 4.26, 6.83]], "Si": [[5.11, 7.01, 9.11], [8.71, 9.63, 7.91], [6.94, 3.14, 8.05], [3.86, 9.9, 9.53], [2.09, 6.77, 1.37], [5.56, 9.49, 5.2], [7.15, 8.51, 1.23], [10.39, 6.17, 2.93], [9.47, 9.81, 10.73], [3.19, 4.3, 2.65], [5.28, 10.81, 1.09], [4.05, 1.35, 5.26], [3.39, 5.21, 5.34], [3.48, 1.46, 2.92], [8.0, 6.62, 8.72], [1.29, 8.7, 10.18], [8.94, 1.81, 4.52], [3.4, 8.02, 5.93], [2.44, 6.09, 7.91], [6.36, 5.71, 6.45], [10.67, 1.22, 1.13], [10.6, 4.91, 8.18], [6.76, 0.55, 6.47], [8.09, 0.1, 2.11], [10.8, 0.42, 3.78], [9.68, 3.82, 2.62], [7.87, 5.66, 0.9]], "Y": [[1.41, 2.85, 5.75], [1.36, 3.52, 0.12], [5.53, 6.66, 3.77], [9.01, 5.11, 5.41], [6.43, 2.98, 2.67], [1.22, 10.14, 6.95], [4.73, 4.6, 10.81], [10.22, 1.74, 8.81], [2.64, 9.54, 3.18], [9.03, 8.97, 4.63], [4.13, 1.91, 8.56]]}}, "density": {"method": "The volume that VASP's r²SCAN+rVV10 gave after the learned potential's quench.", "known_error": "It was 4% from the measured density (root mean square) in 45 oxide glasses and dense films.", "g_per_cm3": 3.49}, "thermal_conductivity": {"method": "Calculated by the harmonic theory of Allen and Feldman, in r²SCAN+rVV10 without spin, by our plane-wave PAW DFT code. That relaxed the cell's atoms again at its volume, to 0.003 eV/Å, and found its force constants by perturbation theory, at 500 eV and Γ. They were interpolated to 4×4×4 wavevectors, with the long-ranged forces of the Born charges. A mode's diffusivity sums its couplings to the others by the heat flux, and we gave that sum's delta function a Gaussian's standard deviation of 1.4 meV, which is four spacings of the lower half of the modes. The modes have Bose–Einstein statistics, and the structure is frozen at every temperature. Anharmonicity, the long free paths of sound waves, any electrons' heat and a film's interfaces are left out.", "known_error": "It usually reads low, and it failed its check on films. For about 55 bulk oxide glasses at room temperature, it gave a median 0.8 of the measured value, and 0.65 to 1.1 for eight in ten. About a quarter of those were measured as diffusivities, which we multiplied by our own heat capacities. For 19 oxide and nitride films the median was 0.8 too, but that range was 0.5 to 1.6, and it predicted the changes between one laboratory's films no better than assuming none. In–Zn and In–Ga–Zn oxides read 0.45 to 0.75, and no oxide of Hf or Zr could be checked. Other temperatures are nearly unchecked, and the cold values can be much lower still, as Si₃N₄'s was at 100 K.", "at_300_k_w_per_m_k": 0.826, "along_x_y_and_z_at_300_k_w_per_m_k": [0.822, 0.904, 0.752], "by_temperature_w_per_m_k": {"100 K": 0.402, "150 K": 0.563, "200 K": 0.678, "250 K": 0.763, "300 K": 0.826, "400 K": 0.912, "500 K": 0.965, "600 K": 0.999}}, "dielectric_response": {"method": "Perturbation theory in r²SCAN+rVV10 by our DFT code, on a shifted 2×2×2 mesh, with the ions' part from the harmonic modes at Γ. One soft mode can dominate that part in a cell.", "known_error": "These weren't themselves checked against measurements. In 356 oxide cells both constants were a median 2% above those of a method in VASP, whose static constant erred by about 25% against measured oxides. That one was 1.6 to 1.8 times too high for five of nine films with much La or Zr, and only 0.4 to 0.6 of the four highest measured constants, those of Nb₂O₅, SrTa₂O₆, LaLuO₃ and a bismuth borate.", "electronic_dielectric_constant": 3.19, "static_dielectric_constant": 9.17, "mean_born_charges_e": {"N": -2.25, "O": -1.94, "Si": 3.22, "Y": 3.65}}, "run_times": ["r²SCAN+rVV10 relaxation, perturbation theory with a field and Allen–Feldman sums in our DFT code (101 atoms): 391 s on 16 vCPUs (AMD EPYC)."]}